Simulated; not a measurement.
{"formula": "C6H14CuN2O6", "space_group": "P2_1", "property": "magnetic ordering temperature, exchange couplings and magnons", "method": {"name": "r²SCAN+rVV10 fit to collinear orders' energies, with a classical Monte Carlo", "program": "The DFT code and UppASD 6.0.2", "known_error": "Our tests had too few crystals with such spins to give its error."}, "notes": ["These values belong to the calculated collinear order, which may well not be the real one, and another order would have others.", "The couplings are from the energies of collinear orders, with the relaxed crystal held. 14 runs were made, in cells of up to 116 atoms. The k-meshes have 12 to 24 points.", "This fit gave KCuF₃ five times its measured temperature, so with spins on Cu its temperatures may be far too high.", "The Curie–Weiss temperature is much rougher than an ordering temperature, and can have the wrong sign where couplings compete.", "A coupling's neighbours are the number of such pairs that an atom of its first site has, on average.", "With the same couplings, quantum spins S would have mean-field and Curie–Weiss temperatures (S + 1)/S times as large as these classical ones.", "The remaining notes are on the crystal's structure and ground state.", "r²SCAN binds monovalent Cu in oxides too weakly against divalent Cu and the metal, by about 0.1 eV for each Cu atom in our test against measurement. So it makes Cu₂O unstable against CuO and Cu, though the real one is stable.", "Without a U, the gap in r²SCAN+rVV10 of a compound with moments on an open d shell can be several times too narrow.", "r²SCAN+rVV10 can choose the wrong magnetic order, or give one to a crystal that really has none."], "caution": "Some of these results are doubtful; see the notes after them.", "values": {"neel_temperature_K": 1.2, "mean_field_temperature_K": 3.9, "curie_weiss_temperature_K": -0.077, "model_keeps_the_order": true, "magnon_bandwidth_meV": 3.2, "fastest_magnon_speed_km_per_s": 0.81, "mean_spins_with_what_they_induce_μB": {"Cu": 1.0}, "chief_couplings": [{"pair": "Cu–Cu", "distance_Å": 5.11, "neighbours": 2, "spins": "parallel", "J_meV": 0.29}, {"pair": "Cu–Cu", "distance_Å": 5.16, "neighbours": 2, "spins": "opposed", "J_meV": -0.28}, {"pair": "Cu–Cu", "distance_Å": 6.79, "neighbours": 2, "spins": "opposed", "J_meV": 0.03}, {"pair": "Cu–Cu", "distance_Å": 8.45, "neighbours": 2, "spins": "parallel", "J_meV": -0.05}]}, "structure": {"cell": {"a": 5.107, "b": 8.455, "c": 11.144, "beta": 101.3}, "sites": [["N", "2a", 0.1084, 0, 0.2608], ["N", "2a", 0.2813, 0.2877, 0.3178], ["H", "2a", -0.0194, 0.6917, 0.1729], ["H", "2a", 0.0484, 0.4617, 0.8041], ["H", "2a", 0.0771, 0.9905, 0.7971], ["H", "2a", 0.1001, 0.1362, 0.6856], ["H", "2a", 0.1794, 0.9038, 0.313], ["H", "2a", 0.2758, 0.7489, 0.9065], ["H", "2a", 0.0966, 0.7989, 0.9995], ["H", "2a", 0.2455, 0.0712, 0.1015], ["H", "2a", 0.2516, 0.5211, 0.0012], ["H", "2a", 0.4007, 0.3629, 0.9843], ["H", "2a", 0.3657, 0.7096, 0.4425], ["H", "2a", 0.4171, 0.5624, 0.224], ["H", "2a", 0.4252, 0.9347, 0.5777], ["H", "2a", 0.4865, 0.9736, 0.2117], ["Cu", "2a", 0.0065, 0.1707, 0.3678], ["C", "2a", 0.0094, 0.6007, 0.2435], ["C", "2a", 0.1987, 0.4478, 0.4817], ["C", "2a", 0.3047, 0.5801, 0.2969], ["C", "2a", 0.3217, 0.0581, 0.1999], ["C", "2a", 0.3609, 0.433, 0.3816], ["C", "2a", 0.4291, 0.2165, 0.2507], ["O", "2a", 0.0164, 0.3498, 0.4876], ["O", "2a", 0.2241, 0.4095, 0.9786], ["O", "2a", 0.2497, 0.5672, 0.5512], ["O", "2a", 0.261, 0.7431, 0.994], ["O", "2a", 0.3528, 0.7683, 0.7712], ["O", "2a", 0.4151, 0.7178, 0.3625]], "relaxed_in": "r²SCAN+rVV10", "starting_structure": "a measured one from the Crystallography Open Database"}, "ground_state": {"method": "r²SCAN+rVV10", "program": "dft", "energy_above_hull_meV_per_atom": 139, "magnetic_order": "antiferromagnetic"}, "notes_on_the_results": {"notes": ["They are fitted to E = −Σ J e·e over pairs of unit vectors, so a positive J favours parallel spins. There are 5 couplings, out to 9.2 Å, which take in those of longer bonds. Of the couplings, 1 is too small to tell from none, and taken as none. The fit has no separate term for one bond within that reach. The fit misses the energies by 0.00 meV per spin, where those energies span 1.2 meV per spin.", "All of one atom's couplings add up to: Cu +1.01 meV. In such a sum each counts as positive where it favours this order. In the model, parallel spins lie 0.51 meV per spin above this order, with the structure held.", "In the model this order is stable against every small turn, so no spiral, canting or other order lies lower.", "In one direction its order has next to no stiffness, since its layers or chains are hardly coupled or since couplings cancel, and a lone layer or chain of such spins never quite orders. So the Monte Carlo's figure is only an estimate: the temperature at which the order spreads across the finite sample that was simulated, or across one of its layers. Whether and where the real crystal orders would depend on its anisotropy and on quantum fluctuations, which are left out.", "The magnons are from linear spin-wave theory without anisotropy. The long waves' speed in the slowest direction couldn't be settled.", "The remaining notes are on the crystal's structure and ground state.", "Its volume ends 8% smaller than in the measured structure from which it began. The calculation leaves out thermal and zero-point expansion."]}, "run_times": {"this_property": ["r²SCAN+rVV10 single point, 14 runs (spin-polarised): from 20 s (58 atoms, 24 k-points) to 91 s (116 atoms, 15 k-points) on 16 vCPUs, summing to 8.2 min.", "UppASD, classical Heisenberg Monte Carlo temperature scan with the model's ground state and spin waves (2 spins and 8 couplings per cell, supercells of some thousands of spins): 14 s on 16 vCPUs (Intel Xeon).", "Together these used 2.3 vCPU-hours."]}}